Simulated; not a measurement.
{"formula": "ZnMnTeO6", "space_group": "P-31c", "property": "electric field gradients and quadrupole couplings", "method": {"name": "r²SCAN+U (U = 1.7 eV on Mn)", "program": "dft", "known_error": "In our tests on 74 crystals, none a known magnet or with a U, 83 quadrupole couplings lay typically 10% from the measured ones, but small ones can be far off, and in four salts with nearly degenerate d orbitals Fe's Mössbauer splittings were mostly 1.6 to 3 times too large."}, "notes": ["The gradients are for atoms at rest. Vzz is the tensor's principal value of largest size. A coupling is the size of eQVzz/h, for the isotope's tabulated quadrupole moment Q (Stone, IAEA, INDC(NDS)-0833, 2021).", "Spin–orbit coupling is left out, which can move the gradients at and beside Te. In our tests it moved some heavy elements' by next to nothing, and Bi's in Bi₂Se₃ by over half.", "The gradients are those of the magnetic state, whose order, uneven filling of the orbitals or slight distortion can give a site a gradient or an asymmetry that the structure's symmetry forbids. Where it makes a site's atoms differ, the largest is given. An NQR line leaves out the hyperfine field of that order, which would split it.", "The remaining notes are on the crystal's structure and ground state.", "In our tests on oxides, the gap in r²SCAN with a U missed measured ones by 0.5 eV on average, and was about as often too wide as too narrow.", "r²SCAN+U can choose the wrong magnetic order, or give one to a crystal that really has none."], "values": {"sites": {"Zn": {"Vzz_1e21_V_per_m2": -0.5, "asymmetry": 0.02, "isotope": "67Zn", "quadrupole_coupling_size_MHz": 1.47, "highest_NQR_line_MHz": 0.44}, "Mn": {"Vzz_1e21_V_per_m2": 0.62, "asymmetry": 0.03, "Vzz_axis": "along c", "isotope": "55Mn", "quadrupole_coupling_size_MHz": 4.94, "highest_NQR_line_MHz": 1.48}, "Te": {"Vzz_1e21_V_per_m2": 4.58, "asymmetry": 0.02}, "O": {"Vzz_1e21_V_per_m2": -11.6, "asymmetry": 0.52, "isotope": "17O", "quadrupole_coupling_size_MHz": 7.15, "highest_NQR_line_MHz": 2.05}}}, "structure": {"cell": {"a": 4.981, "c": 8.979}, "sites": [["Zn", "2b", 0, 0, 0], ["Mn", "2c", "1/3", "2/3", 0.25], ["Te", "2d", "2/3", "1/3", 0.25], ["O", "12i", 0.0042, 0.3584, 0.1342]], "relaxed_in": "r²SCAN+U (U = 1.7 eV on Mn)", "starting_structure": "a calculated one from the Alexandria database"}, "ground_state": {"method": "r²SCAN+U", "program": "dft", "energy_above_hull_meV_per_atom": 0, "magnetic_order": "antiferromagnetic"}, "notes_on_the_results": {"notes": ["By Löwdin's projections, Mn's d orbitals hold 4.96 electrons, and dxy + dx²−y² − (dxz + dyz)/2 − dz² is 0.00, with z along the axis of Vzz. These counts move charge from anions to cations, so they compare only between sites with like neighbours, and to about 0.03 electron. A positive imbalance makes Vzz more positive, but uneven p orbitals, which aren't counted, often outweigh it."]}, "run_times": {"this_property": ["r²SCAN+U single point with electric field gradients (36 atoms, 160 k-points, spin-polarised): 49 s on 16 vCPUs (AMD EPYC).", "r²SCAN+U single point (36 atoms, 160 k-points, spin-polarised): 57 s on 16 vCPUs (AMD EPYC).", "Together these used 28 vCPU-minutes."]}}